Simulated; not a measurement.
{"formula": "Gd2NCl3", "space_group": "Pbcn", "property": "Bader charges", "method": {"name": "r²SCAN, with Bader's analysis of the density", "program": "our DFT code", "known_error": "In our tests on over 100 crystals, our DFT code's and VASP's mean charges of an element differed by 0.01 e in the median, and by about 0.3 e at most, in perchlorates, where our DFT code's match a calculation with all the electrons."}, "notes": ["A Bader charge is not an oxidation state: in a salt it's usually smaller, and in an alloy it also counts how the atoms share the space.", "Our own script averages the atoms' charges, and gives any maximum of the density on a bond between two like atoms of a non-metal or metalloid to those atoms.", "The remaining notes are on the crystal's structure and ground state.", "The gap of a halide in r²SCAN is typically 25 to 35% too narrow, by our tests.", "r²SCAN can choose the wrong magnetic order, or give one to a crystal that really has none."], "structure": {"cell": {"a": 13.065, "b": 6.738, "c": 6.144}, "sites": [["Gd", "8d", 0.0916, 0.1731, 0.0069], ["N", "4c", 0, 0.9905, 0.25], ["Cl", "4c", 0, 0.4992, 0.25], ["Cl", "8d", 0.2198, 0.1382, 0.3928]], "relaxed_in": "r²SCAN", "starting_structure": "a calculated one from the Materials Project"}, "values": {"mean_charges_e": {"Gd": 2.01, "N": -1.71, "Cl": -0.77}, "mean_basin_volumes_Å3": {"Gd": 16.6, "N": 16.2, "Cl": 28.6}}, "ground_state": {"method": "r²SCAN", "program": "our DFT code", "energy_above_hull_meV_per_atom": 0, "magnetic_order": "antiferromagnetic"}, "run_times": {"this_property": ["Our DFT code, r²SCAN single point with Bader charges (24 atoms, 72 k-points, spin-polarised): 2.5 min on 16 vCPUs (Intel Xeon)."]}}